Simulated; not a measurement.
{"series": "Core levels after adsorption of the hydrides of Ge, As, Se and Br on bare anatase TiO₂(101)", "what_changes": "the element", "about": "These values are gathered from the members' own records, and the series may have further members that aren't given here. A pair of members is compared in the methods that have both. The methods disagree on it if two put it in opposite orders, each by more than any stated margin, and it's otherwise too close to tell if one is within that margin. Signs are counted likewise. A percentage is null where the mean size is within the margin. Agreement between methods doesn't show that they're right.", "quantities": [{"quantity": "shift of the named atom's line from the free molecule's, in eV", "methods_and_checks": ["Plane-wave PAW DFT in VASP 6.6.1, as the difference of total energies with and without a core hole, corrected on a surface for the hole's periodic images. Each functional takes the same structure, which r²SCAN+rVV10 in our DFT code relaxed, mostly from a learned potential's proposal. Each element's binding energies are tied to one measured line, so the functionals' agreement on their size shows little, and it's their changes between members that test them. The runs have a frozen core, and on our test molecules r²SCAN's 2p shifts of Al, Si, P and S were on average 6 to 7% larger than all-electron PySCF's, by up to 0.6 eV, and some metals' were off by as large a share or more. A small shift whose initial- and final-state parts nearly cancel can be off by a larger one. A member with unlike atoms of an element gives the sort that its note names. Unless the quantity names an element, that atom can be of another element from one member to the next, as the one that binds comes first. Outside metals each face has its own zero, its vacuum level, so a change of binding energy between faces includes that of their potentials, and spectra wouldn't show it as it stands. Members can differ in their site and coverage, and their own records have the known errors."], "members": [{"member": "AsH3", "note": "3d5/2 of As in AsH3, bonded to 3 H, and to Ti of the surface; counted from free AsH3's As bonded to 3 H; its sort is unchecked against measurements", "r²SCAN": -0.43, "HSE06": -0.34, "PBEsol": -0.5}, {"member": "HBr", "note": "3d5/2 of Br in HBr, bonded to H, and to Ti of the surface; counted from free HBr's Br bonded to H; its sort is unchecked against measurements", "r²SCAN": -0.58, "HSE06": -0.53, "PBEsol": -0.68}], "agreement": {"margin": 0.1, "all methods": {"on_each_member's_sign": {"agree": 2, "disagree": 0}, "on_each_pair's_order": {"agree": 1, "disagree": 0}}, "HSE06 against r²SCAN": {"on_each_member's_sign": {"agree": 2, "disagree": 0}, "on_each_pair's_order": {"agree": 1, "disagree": 0}, "mean_difference": 0.07, "mean_absolute_difference_as_percent_of_the_mean_size": 13.9, "mean_absolute_difference_in_changes_between_members_as_percent_of_their_mean_size": 26.7}, "PBEsol against r²SCAN": {"on_each_member's_sign": {"agree": 2, "disagree": 0}, "on_each_pair's_order": {"agree": 1, "disagree": 0}, "mean_difference": -0.085, "mean_absolute_difference_as_percent_of_the_mean_size": 16.8, "mean_absolute_difference_in_changes_between_members_as_percent_of_their_mean_size": 20.0}}}, {"quantity": "shift from the substrate's own line, of a surface atom that the species has changed, in eV", "methods_and_checks": ["Plane-wave PAW DFT in VASP 6.6.1, as the difference of total energies with and without a core hole, corrected on a surface for the hole's periodic images. Each functional takes the same structure, which r²SCAN+rVV10 in our DFT code relaxed, mostly from a learned potential's proposal. Each element's binding energies are tied to one measured line, so the functionals' agreement on their size shows little, and it's their changes between members that test them. The runs have a frozen core, and on our test molecules r²SCAN's 2p shifts of Al, Si, P and S were on average 6 to 7% larger than all-electron PySCF's, by up to 0.6 eV, and some metals' were off by as large a share or more. A small shift whose initial- and final-state parts nearly cancel can be off by a larger one. A member with unlike atoms of an element gives the sort that its note names. Unless the quantity names an element, that atom can be of another element from one member to the next, as the one that binds comes first. Outside metals each face has its own zero, its vacuum level, so a change of binding energy between faces includes that of their potentials, and spectra wouldn't show it as it stands. Members can differ in their site and coverage, and their own records have the known errors."], "members": [{"member": "AsH3", "note": "2p3/2 of surface Ti bonded to 5 O, and to As of the species; its sort is unchecked against measurements", "r²SCAN": -0.11, "HSE06": -0.19, "PBEsol": -0.1}, {"member": "HBr", "note": "2p3/2 of surface Ti bonded to 5 O, and to Br of the species; its sort is unchecked against measurements", "r²SCAN": -0.07, "HSE06": -0.13, "PBEsol": -0.07}], "agreement": {"margin": 0.1, "all methods": {"on_each_member's_sign": {"agree": 0, "disagree": 0, "too_close_to_tell": 2}, "on_each_pair's_order": {"agree": 0, "disagree": 0, "too_close_to_tell": 1}}, "HSE06 against r²SCAN": {"on_each_member's_sign": {"agree": 1, "disagree": 0, "too_close_to_tell": 1}, "on_each_pair's_order": {"agree": 0, "disagree": 0, "too_close_to_tell": 1}, "mean_difference": -0.07, "mean_absolute_difference_as_percent_of_the_mean_size": null, "mean_absolute_difference_in_changes_between_members_as_percent_of_their_mean_size": null}, "PBEsol against r²SCAN": {"on_each_member's_sign": {"agree": 0, "disagree": 0, "too_close_to_tell": 2}, "on_each_pair's_order": {"agree": 0, "disagree": 0, "too_close_to_tell": 1}, "mean_difference": 0.005, "mean_absolute_difference_as_percent_of_the_mean_size": null, "mean_absolute_difference_in_changes_between_members_as_percent_of_their_mean_size": null}}}]}